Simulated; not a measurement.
{"formula": "Cs4PCl", "space_group": "R-3m", "property": "refractive index and optical absorption", "method": {"name": "r²SCAN+rVV10 by independent particles, moved to HSE06's gap, without excitons, local fields, phonons or spin–orbit coupling", "program": "dft", "known_error": "In our tests on 54 crystals with direct gaps over 1.2 eV, it missed the refractive index measured below the gap by 3% on average, while Abbe numbers were about a quarter too high, and absorption near the edge was often only half the measured."}, "caution": "The crystal's structure or ground state is in some doubt; see the notes after the results.", "values": {"refractive_index_at_long_wavelengths": 2.44, "electronic_permittivity": 5.94, "refractive_index_at_589_nm": 1.51, "refractive_index_at_589_nm_by_polarisation": {"across c": 1.35, "along c": 1.84}, "birefringence_at_long_wavelengths": 0.56, "birefringence_at_589_nm": 0.49, "abbe_number": null, "onset_of_direct_absorption_at_1_per_μm_eV": 0.95, "onset_above_band_gap_eV": 0.44, "onset_of_direct_absorption_at_10_per_μm_eV": 1.57, "direct_absorption_at_589_nm_per_μm": 40, "efficiency_of_an_ideal_solar_cell_0.5_μm_thick_by_direct_absorption_percent": 11.1}, "structure": {"cell": {"a": 6.038, "c": 26.945}, "sites": [["Cs", "6c", 0, 0, 0.1225], ["Cs", "6c", 0, 0, 0.3672], ["P", "3a", 0, 0, 0], ["Cl", "3b", 0, 0, 0.5]], "relaxed_in": "r²SCAN+rVV10", "starting_structure": "a calculated one from the Alexandria database"}, "ground_state": {"method": "r²SCAN+rVV10", "program": "dft", "energy_above_hull_meV_per_atom": 58, "magnetic_order": "none"}, "notes_on_the_results": {"notes": ["Every transition is moved up by 0.36 eV, which makes the least direct gap 0.91 eV, as in HSE06. The band gap in HSE06 is 0.50 eV, and without phonons nothing is absorbed between the two.", "The transition across r²SCAN+rVV10's least direct gap, at Γ, is weak: its Kane energy 2|p|²/m is 0.75 eV, as a mean over polarisations (0.00 across c and 2.3 along c). No transition at that point up to 3.0 eV higher has a mean Kane energy of 1 eV.", "Some polarisation reaches 1 per μm at 0.92 eV, and at 1.00 eV all of them do, a spread of 0.09 eV. By axis, it is first reached at 1.00 eV across c and 0.92 eV along c.", "Up to 8 eV, the mean ε₂, smoothed by 0.1 eV, has peaks of 10 at 1.8 eV, 2.9 at 3.9 eV, 2.6 at 6.0 eV and 2.4 at 6.6 eV.", "Light of 589 nm lies above the direct gap, so the index there is the real part of a complex one, which we haven't tested and which can change fast with the wavelength. The mean index doesn't rise from 656 nm to 486, where it is 2.67 and 1.31, so it has no Abbe number.", "Sunlight (AM1.5G) offers 66.7 mA/cm² above the band gap of 0.50 eV, of which a film 500 nm thick on a mirror, with no reflection at its front, absorbs 50.5 by direct transitions. With only the radiative loss of a perfect absorber with that gap, a film's efficiency would be 11.1%.", "The onsets share the error of HSE06's gap. In our tests on 27 semiconductors to which it gave under 1 eV, HSE06 missed the measured gap by 0.2 eV on average.", "The remaining notes are on the crystal's structure and ground state.", "The crystal's relaxation began in space group C2/m with 6 atoms in the primitive cell, and ended within 0.03 Å of the higher symmetry of space group R-3m.", "In r²SCAN+rVV10, a gap as narrow as this crystal's is often half the real one, or less."]}, "run_times": {"this_property": ["HSE06 single point with band energies, 2 runs (6 atoms, 63 k-points): 18 s (bands at 6 k-points) and 21 s (bands at 5 k-points) on 16 vCPUs (Intel Xeon).", "r²SCAN+rVV10 single point with independent-particle optics (6 atoms, 108 k-points, 71 bands, k·p interpolation between the k-points): 49 s on 4 vCPUs (Intel Xeon).", "r²SCAN+rVV10 single point with independent-particle optics (6 atoms, 108 k-points, 1 k-point for the optics, 12 empty bands): 31 s on 4 vCPUs (Intel Xeon).", "Together these used 16 vCPU-minutes."]}}